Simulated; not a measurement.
{"formula": "Sr3YAl8", "space_group": "R3m", "property": "barrier to an atom's migration", "of": {"atom": "Al", "mechanism": "vacancy", "path": "the easiest that leads in all three directions"}, "method": {"name": "r²SCAN in a supercell, on paths from nudged elastic bands in the learned potential PET-MAD", "program": "The DFT code, with UPET 0.3.1 and ASE 3.30 for the paths", "known_error": "For vacancies in eight pure metals in our tests, plain r²SCAN missed measured barriers by 0.12 eV on average."}, "notes": ["The barrier is the least energy, above the lowest form of one isolated vacancy, at which the hops that were found join into one network in three directions. The energy to make the vacancy, its binding to other defects, and zero-point motion are left out.", "The supercell has 48 atoms and repeats every 11.5 Å, with the crystal's lattice held. The vacancy is neutral, since the crystal is a metal.", "The potential's own figures, the neighbours at the saddle and the size corrections come from structures that the learned potential PET-MAD relaxed and DFT didn't. The potential was trained on r²SCAN.", "Each energy has its own size correction, for the strain between the defect and its periodic copies, which the potential finds in a cell of 288 atoms.", "An element's sites are numbered in the order in which the structure lists them.", "The search follows a limited number of forms and hops, and can miss a lower path.", "Fixed settings of the search for hops, unless a run says otherwise: BFGS relaxes the defect's forms to 0.015 eV/Å or for 150 steps, whichever comes first. Each hop is first relaxed halfway along, in up to 5 of the roomiest ways past the atoms in between. Only hops that may bear on a barrier, and a few more, get a band, by one of those ways. Another way gets one only if its middle lies below that band's top, so a lower way can be missed. A band starts with 5 to 9 images between its ends, and has springs of 1 eV/Å² and the improved tangent. FIRE moves it to 0.3 eV/Å or for 25 steps, and then, with its top image climbing and looser limits for the others, to 0.04 eV/Å or for 80 steps. A band that passes a resting place is split there. A top image that hasn't settled is then moved on its own, by BFGS. A hop is given up if its ends relax to other places, if over 0.12 eV/Å is left on its top image, or if an atom jumps over 2.2 Å between images. In a larger cell BFGS relaxes each form and saddle to 0.01 eV/Å or for 110 steps, with a saddle kept from moving along its unstable mode, or along its band if none is found. It counts as lost there if its fastest atom's distance to one of its 4 nearest neighbours changes by over 0.3 Å. Any band still running 120 minutes into the search is stopped, and so is any relaxation at 180 minutes.", "Fixed settings of the denser bands in PET-MAD: up to 12 hops that still have no saddle, and may decide the easiest path or the barrier that was asked for, get such bands from two starts, and keep the lower. Those have 7 to 35 images between their ends, whatever number the run has set, and springs of 5 eV/Å². FIRE moves them whole for up to 250 steps, and only then do their top images climb, by BFGS. They are given up 220 minutes into the search, and in this potential the search's other two limits on time are 180 minutes longer than usual.", "Fixed settings of DFT's correction of a hop: it takes up to 10 quasi-Newton steps, which start from the potential's force constants and move no atom over 0.2 Å. They end once the next is predicted to change the energy by under 0.02 eV, or 0.06 after the last that is allowed, and that change is added. A saddle whose first forces reach 0.15 eV/Å (rms) is also tested by a step off it, if any step is left."], "values": {"barrier_in_all_three_directions_eV": 1.23, "hops_calculated_in_DFT": [{"between": "Al3 and Al1", "length_Å": 2.83, "direction": "along ⟨2 −2 1⟩", "saddle_above_the_lowest_form_eV": 1.14}, {"between": "Al2 and Al3", "length_Å": 2.93, "direction": "along ⟨2 −2 1⟩", "saddle_above_the_lowest_form_eV": 1.2}, {"between": "Al4 and Al1", "length_Å": 2.84, "direction": "along ⟨2 −2 1⟩", "saddle_above_the_lowest_form_eV": 1.23}], "neighbours_of_the_moving_atom": {"at_the_limiting_saddle": "2 Al at 2.64 Å, 2 Sr at 3.16 Å and 1 Y at 3.19 Å", "nearest_other_atom_there": "Al at 3.77 Å", "nearest_Al_there_had_they_not_moved": "2.41 Å", "nearest_Al_when_it_is_on_its_lattice_site": "6 at 2.83 Å"}, "size_correction_in_the_barrier_eV": 0.03, "by_the_learned_potential_alone": {"barrier_in_all_three_directions_eV": 1.11, "energies_along_the_limiting_hop_without_size_correction_eV": [0.22, 0.47, 0.86, 1.08, 0.98, 0.72, 0.52], "limiting_hop_bows_by_Å": 0.0}}, "structure": {"cell": {"a": 5.768, "c": 28.16}, "sites": [["Sr", "3a", 0, 0, 0], ["Sr", "3a", 0, 0, 0.1245], ["Sr", "3a", 0, 0, 0.499], ["Y", "3a", 0, 0, 0.6243], ["Al", "3a", 0, 0, 0.3118], ["Al", "3a", 0, 0, 0.8117], ["Al", "9b", 0.166, 0.834, 0.8975], ["Al", "9b", 0.1683, 0.8317, 0.393]], "relaxed_in": "r²SCAN", "starting_structure": "a calculated one, made by putting other elements into a structure from the Materials Project or the Crystallography Open Database and relaxing it with the learned potential PET-OMat"}, "ground_state": {"method": "r²SCAN", "program": "dft", "energy_above_hull_meV_per_atom": 37, "magnetic_order": "none"}, "notes_on_the_results": {"notes": ["As the potential relaxes it, without DFT, the vacancy is lowest at Al2. It is 0.23 eV higher at Al4, 0.32 eV higher at Al3 and 0.52 eV higher at Al1.", "For the lowest vacancy, the limiting saddle and 1 of the other saddles, DFT's energy is that of a structure which the potential relaxed and DFT didn't, since DFT's forces on it were already small. The path also needs 1 other kind of hop, with a lower saddle, which this calculation left to the potential. Only hops between Al's own sites were tried, though in an alloy a path through another element's may be lower.", "On the potential's vacancy and saddle, r²SCAN found forces of 0.05 eV/Å (rms), for which the change from relaxing, under 0.02 eV, was only estimated.", "Of 8 candidate hops, the potential has a finished band for each. With no correction for the cell's size, it has the limiting hop's top at 1.08 eV. The lowest hops that this calculation left to the potential are one from Al4 to Al4, of 2.86 Å along a, with its top at 0.72 eV; one from Al2 to Al4, of 2.92 Å along ⟨2 −2 1⟩, at 0.81 eV; one from Al3 to Al3, of 2.87 Å along a, at 1.02 eV.", "The easiest path, which crosses the crystal in the ab plane, takes 1.19 eV, by a calculation that rests partly on structures which only the potential relaxed.", "In the supercell the potential has 1.00 eV for the saddle that limits its own easiest path, and on the same structures, with no atom moved, a second potential, PET-OMat, has 1.09 eV."]}, "run_times": {"this_property": ["The learned potential PET-MAD, relaxations and nudged elastic bands for a vacancy's hops, then single points of the smaller cell in PET-OMat (47 atoms, at least 8 paths, minima and saddles relaxed again with 287 atoms): 2.0 min on 16 vCPUs (AMD EPYC).", "The learned potential PET-MAD, finite-difference Hessian to precondition DFT's steps, 4 runs (47 atoms): 33 to 45 s each on 4 vCPUs (Intel Xeon), summing to 2.5 min.", "r²SCAN single point, 5 runs (47 atoms, 4×4×4 k-mesh): 40 s to 2.5 min each on 16 vCPUs (Intel Xeon), summing to 6.3 min.", "Together these used 2.4 vCPU-hours."]}}